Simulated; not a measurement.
{"formula": "CaMgRh", "space_group": "P-62m", "property": "Bader charges", "method": {"name": "r²SCAN, with Bader's analysis of the density", "program": "our DFT code", "known_error": "In our tests on over 100 crystals, our DFT code's and VASP's mean charges of an element differed by 0.01 e in the median, and by about 0.3 e at most, in perchlorates, where our DFT code's match a calculation with all the electrons."}, "notes": ["Sites are numbered by element in the order of the structure's list, and are given only where an element's atoms differ by 0.05 e or more.", "A Bader charge is not an oxidation state: in a salt it's usually smaller, and in an alloy it also counts how the atoms share the space.", "Our own script averages the atoms' charges, and gives any maximum of the density on a bond between two like atoms of a non-metal or metalloid to those atoms.", "Electrons between the atoms, as in an electride, count as an atom's unless the density has a maximum there."], "values": {"mean_charges_e": {"Ca": 1.29, "Mg": 1.36, "Rh": -2.65}, "charges_of_unlike_sites_e": {"Rh1": -3.12, "Rh2": -2.42}, "mean_basin_volumes_Å3": {"Ca": 14.1, "Mg": 8.1, "Rh": 40.5}}, "structure": {"cell": {"a": 7.134, "c": 4.267}, "sites": [["Ca", "3f", 0.4171, 0, 0], ["Mg", "3g", 0.7561, 0, 0.5], ["Rh", "1a", 0, 0, 0], ["Rh", "2d", "1/3", "2/3", 0.5]], "relaxed_in": "r²SCAN", "starting_structure": "a calculated one from the Alexandria database"}, "ground_state": {"method": "r²SCAN", "program": "our DFT code", "energy_above_hull_meV_per_atom": 20, "magnetic_order": "none"}, "notes_on_the_results": {"notes": ["The remaining notes are on the crystal's structure and ground state.", "Another structure of this formula, one from OQMD in space group Pnma, lies 13 meV per atom below the crystal."]}, "run_times": {"this_property": ["Our DFT code, r²SCAN single point with Bader charges (9 atoms, 588 k-points): 28 s on 4 vCPUs (AMD EPYC)."]}}